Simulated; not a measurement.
{"step": "CH3C* → CH2C* + H*", "face": "Al₃Ta(110)", "about": "Part of a network of reactions for the thermal atomic layer deposition of Al3Ta on itself. The slab was cut from the crystal at rev-vdW-DF2's lattice (a = 3.846, c = 8.550 Å), and is 8.1 Å thick, with its lowest 57% of atoms held and Al outermost. In rev-vdW-DF2 it had the lowest surface energy of 23 endings of 9 low-index faces that aren't polar, each in its smallest cell, at chemical potentials midway between those of the film's equilibria with its two neighbouring solids. In rev-vdW-DF2's tests of this slab with Cl, CO and an adatom, a finer k-mesh than the energies' moved an energy of adsorption by up to 0.01 eV (0.7%), a wider cell (where the site was the same) by 0.01 eV (0.6%), and more held layers by 0.04 eV (2.3%), where the percentages are of those energies' mean size.", "method": "Plane-wave PAW DFT in our DFT code. rev-vdW-DF2 made the structures and vibrations, from starts that learned potentials proposed, and r²SCAN+rVV10, optB88-vdW and RPBE are single points on those structures. optB88-vdW is close kin to rev-vdW-DF2, so their agreement shows little, and RPBE has no dispersion, so it binds large fragments too weakly. A star marks what is adsorbed. Each fragment is alone in its cell on a clean face, where a film that grows is crowded and rough. Energies are electronic, with no zero-point energy unless they say so. The slab is Al66Ta18, with its lowest 48 atoms held, in a cell of 1.40 nm² by 25 Å, with a dipole correction. Its k-mesh is 2×2 shifted for structures and 3×3 for energies, which are extrapolated from a Gaussian smearing of 0.2 eV. Each energy had a search for lower electronic states. rev-vdW-DF2's also tested for a magnet, and the other methods have spin only where it found one. Wavenumbers are with the slab held still, so by the reduced mass the stretch of a bond to one of its atoms is too low, by up to about half where that atom is much the lighter. Reactants and products are each at their lowest found, and apart, from runs that aren't among those timed here. Atoms count as bonded within 1.22 times the sum of their covalent radii plus 0.1 Å, and hollows of different stacking aren't told apart.", "search": "The learned potential PET-MAD began 18 scans and 40 guesses with the bonds half made, and refined the lowest, which it also tried at 24 other places. Another learned potential climbed from 32 copies of the lowest tops. DFT tried 3 of the lowest paths, and a lower one may exist. Moves between sites and conformers are taken to be faster than the step. One calculator jumped between all these structures, which is the likely cause of any warning on its trajectory's energy.", "known_errors": ["Against 15 barriers of small molecules on Ru, Rh, Ir and NiAl, derived from measurements (three are those of functionals that match molecular beams, one of them RPBE), the mean absolute error was 0.41 eV (46% of the mean size) in rev-vdW-DF2, 0.50 (55%) in r²SCAN+rVV10, 0.35 (39%) in optB88-vdW and 0.16 (18%) in RPBE. On average rev-vdW-DF2 put the 7 from the gas 0.56 eV (77%) too low, the 5 splittings on the surface 0.29 eV (31%) too low and the 3 recombinations 0.28 eV (22%) too high. In rev-vdW-DF2, 29 differences between them of over 0.2 eV (0.87 on average) were 58% off, and 86% had the right sign. So rev-vdW-DF2 missed our pass mark (0.2 eV and 25%, with differences under 50% off and 85% right in sign). RPBE met it. Trends between faces are barely tested. No measured case had a halogen, a precursor or a large ligand, or was on Mo or a silicide.", "A random 162 steps were searched again on PET-MAD alone, about three times as hard and from another seed. In rev-vdW-DF2 its top was over 0.1 eV lower (about 14% of a typical barrier) in 24, and that much higher in 11. Only 10 of the lower ones were converged saddles that lead to the products, and those were at most 0.5 eV lower.", "As a test of the program alone, VASP made r²SCAN+rVV10 single points on the same structures for 1099 steps of smaller fragments without spin. Its barriers differed from our DFT code's by a mean 0.004 eV (0.6% of their mean size), and by at most 0.03."], "outcome": "The top is a saddle that was converged on DFT's forces, with a negative curvature along its mode. DFT relaxations from its two sides gave the structures before and after it. Those could stop at 0.05 eV/Å, so either may be a shelf and no true minimum.", "top_above_the_reactants_eV": {"rev-vdW-DF2": 1.18, "r²SCAN+rVV10": 1.15, "optB88-vdW": 1.21, "RPBE": 1.35, "range": "0.20 eV, 16% of their mean size (0.06 eV without RPBE)"}, "reaction_energy_eV": {"rev-vdW-DF2": 0.54, "r²SCAN+rVV10": 0.54, "optB88-vdW": 0.54, "RPBE": 0.65, "range": "0.11 eV, 19% of their mean size (0.00 eV without RPBE)", "signs": "agree"}, "rates": {"about": "By transition-state theory, at kT/h over the highest in free energy of the top and the two sides, with no tunnelling, diffusion or count of equivalent paths. Where two fragments meet, a constant is per site, and is to be multiplied by both coverages. The adsorbate's atoms vibrate harmonically on a rigid slab, with imaginary modes and those under 50 cm⁻¹ raised to that, which understates the entropy of what is loosely bound.", "°C": [200, 300, 400], "forward": {"rev-vdW-DF2_zero_point_change_to_the_top_eV": -0.14, "rev-vdW-DF2_prefactor_over_the_top_at_300_°C_per_s": "3.6e+12", "log10_rate_constant_per_s": {"rev-vdW-DF2": [1.5, 3.4, 4.8], "r²SCAN+rVV10": [1.8, 3.7, 5.1], "optB88-vdW": [1.2, 3.2, 4.6], "RPBE": [-0.3, 1.9, 3.5], "range": [2.1, 1.8, 1.6], "range_without_RPBE": [0.6, 0.5, 0.5]}}, "backward": {"rev-vdW-DF2_zero_point_change_to_the_top_eV": -0.01, "rev-vdW-DF2_prefactor_over_the_top_at_300_°C_per_s": "7.1e+12", "log10_rate_constant_per_s": {"rev-vdW-DF2": [6.1, 7.3, 8.2], "r²SCAN+rVV10": [6.3, 7.5, 8.3], "optB88-vdW": [5.7, 7.0, 7.9], "RPBE": [5.4, 6.7, 7.6], "range": [0.9, 0.8, 0.7], "range_without_RPBE": [0.6, 0.5, 0.4]}}}, "in_rev-vdW-DF2": {"apart": {"CH3C*": "C to 2 Al and 1 Ta", "CH2C*": "C to 2 Al and 1 Ta; C to 1 Ta", "H*": "H to 2 Al"}, "along_the_path": {"before": {"eV_against_the_top_on_the_structures_mesh": -1.14, "parting_C2–H4_Å": 1.11, "bonded": "C to 2 Al and 1 Ta"}, "top": {"eV_against_the_top_on_the_structures_mesh": 0.0, "parting_C2–H4_Å": 1.58, "bonded": "C to 2 Al and 1 Ta; C to 1 Ta; H to 2 Al and 1 Ta"}, "after": {"eV_against_the_top_on_the_structures_mesh": -0.07, "parting_C2–H4_Å": 2.06, "bonded": "C to 2 Al and 1 Ta; C to 1 Ta; H to 2 Al and 1 Ta"}}, "at_the_top": {"bonds_to_the_slab_Å": {"C1–Al(s)": [1.93, 1.93], "C1–Ta(s)": [2.44], "C2–Ta(s)": [2.67], "H4–Ta(s)": [1.93], "H4–Al(s)": [2.0, 2.01]}, "own_bonds_Å": {"C1–C2": 1.4, "C2–H3": 1.1, "C2–H5": 1.1}, "bader_charge_e": "not given, as its basins were doubtful", "work_function_eV": {"clean": 4.01, "with_it": 3.91}, "d_band_centre_of_the_bonded_atoms_when_clean_eV": 0.47, "largest_move_of_a_slab_atom_Å": 0.27, "wavenumbers_cm-1": "658i 187 253 382 401 476 591 887 1043 1071 1273 1368 1439 2900 2961", "structure_Å": "C1 0.00 0.00 0.91; C2 0.00 1.22 1.60; H3 -0.92 1.60 2.07; H4 0.01 2.44 0.59; H5 0.92 1.60 2.08; Ta(s) 0.00 1.45 -1.07; Al(s) 1.55 -0.82 0.11; Al(s) -1.55 -0.83 0.11; Al(s) -1.43 3.70 -0.04; Al(s) 1.44 3.70 -0.05"}}, "run_times": ["a search for a fragment's poses with the learned potential PET-MAD (89 atoms): 137 s on 16 vCPUs (AMD EPYC).", "a search for a step's saddles with the learned potential PET-MAD (89 atoms): 422 s on 16 vCPUs (Intel Xeon).", "rev-vdW-DF2 search for a saddle and its ends in our DFT code, with the learned potential PET-MAD choosing the steps (89 atoms): 1,176 s on 16 vCPUs (AMD EPYC).", "rev-vdW-DF2 relaxation of a slab in our DFT code (84 atoms): 35 s on 16 vCPUs (AMD EPYC).", "rev-vdW-DF2 single point on a slab in our DFT code, with a search for lower electronic states, 3 runs (84 to 89 atoms): 18 to 240 s each on 16 vCPUs (AMD EPYC).", "r²SCAN+rVV10 single point on a slab in our DFT code, with a search for lower electronic states, 2 runs (84 to 89 atoms): 126 to 138 s each on 16 vCPUs (AMD EPYC).", "optB88-vdW single point on a slab in our DFT code, with a search for lower electronic states, 2 runs (84 to 89 atoms): 29 to 59 s each on 16 vCPUs (AMD EPYC).", "RPBE single point on a slab in our DFT code, with a search for lower electronic states, 2 runs (84 to 89 atoms): 28 to 45 s each on 16 vCPUs (AMD EPYC).", "searches for saddles and their ends with a learned potential, and not DFT (89 atoms): 13 s on one shared H100.", "rev-vdW-DF2 force constants of an adsorbate by finite differences in our DFT code (89 atoms): 432 s on 16 vCPUs (AMD EPYC)."]}